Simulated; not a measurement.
{"formula": "Ti4InC2Sb", "space_group": "P-6m2", "property": "Bader charges", "method": {"name": "r²SCAN, with Bader's analysis of the density", "program": "our DFT code", "known_error": "In our tests on over 100 crystals, our DFT code's and VASP's mean charges of an element differed by 0.01 e in the median, and by about 0.3 e at most, in perchlorates, where our DFT code's match a calculation with all the electrons."}, "notes": ["A Bader charge is not an oxidation state: in a salt it's usually smaller, and in an alloy it also counts how the atoms share the space.", "Our own script averages the atoms' charges, and gives any maximum of the density on a bond between two like atoms of a non-metal or metalloid to those atoms.", "Electrons between the atoms, as in an electride, count as an atom's unless the density has a maximum there.", "The values leave out spin–orbit coupling."], "values": {"mean_charges_e": {"Ti": 1.49, "In": -0.83, "C": -2.12, "Sb": -0.9}, "mean_basin_volumes_Å3": {"Ti": 10.0, "In": 26.5, "C": 14.0, "Sb": 25.5}}, "structure": {"cell": {"a": 3.179, "c": 13.693}, "sites": [["Ti", "2g", 0, 0, 0.3364], ["Ti", "2h", "1/3", "2/3", 0.1759], ["In", "1a", 0, 0, 0], ["C", "2i", "2/3", "1/3", 0.2554], ["Sb", "1d", "1/3", "2/3", 0.5]], "relaxed_in": "r²SCAN", "starting_structure": "a calculated one from the Open Quantum Materials Database"}, "ground_state": {"method": "r²SCAN", "program": "our DFT code", "energy_above_hull_meV_per_atom": 33, "magnetic_order": "none"}, "run_times": {"this_property": ["Our DFT code, r²SCAN single point with Bader charges (8 atoms, 1,024 k-points): 27 s on 4 vCPUs (AMD EPYC)."]}}